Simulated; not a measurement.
{"formula": "Y2Ni2Pt5Cu", "space_group": "P4/mbm", "property": "orbital make-up of the electronic states", "method": {"name": "r²SCAN, with Löwdin's projections of the states", "program": "our DFT code", "known_error": "In our tests on 61 crystals, our DFT code and VASP agreed within 0.05 eV on a centre and 1 point on a share nine times in ten, but another choice of orbitals often changes a share by 10 to 60% of itself, and typically moves a centre by 0.1 eV, or by 0.3 for an early metal's d and 0.7 for a metal's p."}, "notes": ["Our DFT code projects the states on free atoms' orbitals, made orthogonal by Löwdin's method, and our own script averages over energy, so counts and shares are approximate.", "A shell's centre is the mean energy of the middle 80% of its filled states, over all its element's atoms, and its marks are the means around their 10% and 90% points. Its count includes its share of the bonds, so a formally empty shell has one too.", "Energies are from the Fermi level, and states are counted down to −12 eV, or −17 for Y 4d. A shell may have gaps between its marks, so its centre is a mean and needn't be a level. Weight in a distant band can pull a mark far out, and the centre too.", "Densities of states are of both spins, and are converged to about 5%, except beside narrow peaks and in dips. Those at the Fermi level are averaged over about 0.1 eV, so beside a steep edge they take in its tail.", "The rest of the states lies in shells that aren't named, such as most elements' outer s, or in no orbital, as between the atoms. Most metals' empty p shells aren't projected on, so their neighbours' counts and shares take in part of that weight.", "The d shell of Y is wide enough to take in part of the neighbours' states, so its weight in the filled states and at the Fermi level can be too high.", "These states are calculated without spin–orbit coupling, which would split Pt 5d.", "The remaining notes are on the crystal's structure and ground state.", "r²SCAN can give a metal moments that are too large, or that the real one lacks, and can choose the wrong order."], "values": {"filled_shells": {"Y 4d": {"electrons_per_atom": 2.1, "centre_eV": -3.37, "lower_mark_eV": -5.8, "upper_mark_eV": -0.8}, "Ni 3d": {"electrons_per_atom": 8.8, "centre_eV": -1.91, "lower_mark_eV": -4.2, "upper_mark_eV": -0.7}, "Pt 5d": {"electrons_per_atom": 9.0, "centre_eV": -3.44, "lower_mark_eV": -5.3, "upper_mark_eV": -1.2}, "Cu 3d": {"electrons_per_atom": 9.7, "centre_eV": -2.4, "lower_mark_eV": -4.0, "upper_mark_eV": -1.5}}, "states_at_the_fermi_level_per_eV_per_atom": 0.51, "mean_states_per_eV_per_atom_in_ranges_from_the_fermi_level": {"−1.5 to 0 eV": 1.14, "−0.3 to 0 eV": 0.59, "0 to 0.3 eV": 0.6, "0 to 1.5 eV": 0.4}, "shares_at_the_fermi_level_percent": {"Pt 5d": 37, "Ni 3d": 31, "Y 4d": 10, "Cu 3d": 3, "the rest": 19}, "states_at_the_fermi_level_per_eV_per_atom_of_its_element": {"Y 4d": 0.25, "Ni 3d": 0.79, "Pt 5d": 0.38, "Cu 3d": 0.13}}, "structure": {"cell": {"a": 9.114, "c": 3.883}, "sites": [["Y", "4g", 0.1761, 0.6761, 0], ["Ni", "4g", 0.3764, 0.8764, 0], ["Pt", "2c", 0, 0.5, 0.5], ["Pt", "8j", 0.0655, 0.2033, 0.5], ["Cu", "2a", 0, 0, 0]], "relaxed_in": "r²SCAN", "starting_structure": "a calculated one from the Alexandria database"}, "ground_state": {"method": "r²SCAN", "program": "our DFT code", "energy_above_hull_meV_per_atom": 37, "magnetic_order": "ferromagnetic"}, "notes_on_the_results": {"notes": ["Within 1.5 eV of the Fermi level the density of states, per eV and atom and averaged over about 0.1 eV, is highest (1.87) at −1.25 eV. Within 1.5 eV of the Fermi level it is lowest (0.20) at +0.75 eV."]}, "run_times": {"this_property": ["Our DFT code, r²SCAN single point with density of states (20 atoms, 144 k-points, 1,088-point k-mesh for the density of states, spin-polarised): 4.3 min on 16 vCPUs (Intel Xeon)."]}}